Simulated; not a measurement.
{"formula": "Y4Al5Si2", "space_group": "P2/m", "property": "Bader charges", "method": {"name": "r²SCAN, with Bader's analysis of the density", "program": "our DFT code", "known_error": "In our tests on over 100 crystals, our DFT code's and VASP's mean charges of an element differed by 0.01 e in the median, and by about 0.3 e at most, in perchlorates, where our DFT code's match a calculation with all the electrons."}, "notes": ["Sites are numbered by element in the order of the structure's list, and are given only where an element's atoms differ by 0.05 e or more.", "A Bader charge is not an oxidation state: in a salt it's usually smaller, and in an alloy it also counts how the atoms share the space.", "Our own script averages the atoms' charges, and gives any maximum of the density on a bond between two like atoms of a non-metal or metalloid to those atoms.", "Electrons between the atoms, as in an electride, count as an atom's unless the density has a maximum there."], "values": {"mean_charges_e": {"Y": 1.51, "Al": -0.43, "Si": -1.94}, "charges_of_unlike_sites_e": {"Al1": -0.79, "Al2": -0.32, "Al3": -0.37}, "mean_basin_volumes_Å3": {"Y": 17.0, "Al": 23.2, "Si": 26.8}}, "structure": {"cell": {"a": 6.833, "b": 4.34, "c": 8.019, "beta": 93.26}, "sites": [["Y", "2m", 0.259, 0, 0.5942], ["Y", "2m", 0.2858, 0, 0.1358], ["Al", "1b", 0, 0.5, 0], ["Al", "2n", 0.0491, 0.5, 0.3365], ["Al", "2n", 0.3607, 0.5, 0.8711], ["Si", "2n", 0.4196, 0.5, 0.3678]], "relaxed_in": "r²SCAN", "starting_structure": "a calculated one from the Alexandria database"}, "ground_state": {"method": "r²SCAN", "program": "our DFT code", "energy_above_hull_meV_per_atom": 105, "magnetic_order": "none"}, "run_times": {"this_property": ["Our DFT code, r²SCAN single point with Bader charges (11 atoms, 360 k-points): 8 s on 16 vCPUs (AMD EPYC)."]}}